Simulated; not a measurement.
{"formula": "La6Zn2C", "space_group": "P2_1/c", "property": "orbital make-up of the electronic states", "method": {"name": "r²SCAN, with Löwdin's projections of the states", "program": "our DFT code", "known_error": "In our tests on 61 crystals, our DFT code and VASP agreed within 0.05 eV on a centre and 1 point on a share nine times in ten, but another choice of orbitals often changes a share by 10 to 60% of itself, and typically moves a centre by 0.1 eV, or by 0.3 for an early metal's d and 0.7 for a metal's p."}, "notes": ["Our DFT code projects the states on free atoms' orbitals, made orthogonal by Löwdin's method, and our own script averages over energy, so counts and shares are approximate.", "A shell's centre is the mean energy of the middle 80% of its filled states, over all its element's atoms, and its marks are the means around their 10% and 90% points. Its count includes its share of the bonds, so a formally empty shell has one too.", "In our tests against measurement (in arXiv:1505.05245 and arXiv:2007.11150), r²SCAN put the d states of Zn and Cd 1.6 to 3.2 eV too high.", "Energies are from the Fermi level, and states are counted down to −12 eV, or −17 for La 5d, Zn 3d and C 2p. A shell may have gaps between its marks, so its centre is a mean and needn't be a level. Weight in a distant band can pull a mark far out, and the centre too.", "Densities of states are of both spins, and are converged to about 5%, except beside narrow peaks and in dips. Those at the Fermi level are averaged over about 0.1 eV, so beside a steep edge they take in its tail.", "The rest of the states lies in shells that aren't named, such as most elements' outer s, or in no orbital, as between the atoms. Most metals' empty p shells aren't projected on, so their neighbours' counts and shares take in part of that weight.", "The d shell of La is wide enough to take in part of the neighbours' states, so its weight in the filled states and at the Fermi level can be too high.", "The f shell of La is empty in the free atom, so its count is mixed in from other states, and its weight in the filled states and at the Fermi level depends much on the projection."], "caution": "The crystal's structure or ground state is in some doubt; see the notes after the results.", "values": {"filled_shells": {"La 5d": {"electrons_per_atom": 2.3, "centre_eV": -1.3, "lower_mark_eV": null, "upper_mark_eV": -0.3}, "La 4f": {"electrons_per_atom": 0.1, "centre_eV": -1.14, "lower_mark_eV": -4.0, "upper_mark_eV": -0.2}, "Zn 3d": {"electrons_per_atom": 9.9, "centre_eV": -7.13, "lower_mark_eV": -7.2, "upper_mark_eV": -7.1}, "C 2p": {"electrons_per_atom": 3.0, "centre_eV": -2.18, "lower_mark_eV": -2.6, "upper_mark_eV": -0.9}}, "states_at_the_fermi_level_per_eV_per_atom": 0.76, "mean_states_per_eV_per_atom_in_ranges_from_the_fermi_level": {"−1.5 to 0 eV": 0.96, "−0.3 to 0 eV": 0.87, "0 to 0.3 eV": 0.91, "0 to 1.5 eV": 1.29}, "shares_at_the_fermi_level_percent": {"La 5d": 72, "La 4f": 7, "C 2p": 3, "the rest": 18}, "states_at_the_fermi_level_per_eV_per_atom_of_its_element": {"La 5d": 0.82, "La 4f": 0.079, "Zn 3d": 0.011, "C 2p": 0.19}}, "structure": {"cell": {"a": 6.932, "b": 7.429, "c": 12.608, "beta": 123.69}, "sites": [["La", "4e", 0.1457, 0.2074, 0.4549], ["La", "4e", 0.2492, 0.6922, 0.4495], ["La", "4e", 0.3472, 0.0191, 0.2375], ["Zn", "4e", 0.201, 0.0735, 0.7477], ["C", "2a", 0, 0, 0]], "relaxed_in": "r²SCAN", "starting_structure": "a calculated one from the Alexandria database"}, "ground_state": {"method": "r²SCAN", "program": "our DFT code", "energy_above_hull_meV_per_atom": 32, "magnetic_order": "ferromagnetic", "kind_of_order_is_decided_in_this_method": false}, "notes_on_the_results": {"notes": ["Part of La 5d lies far down, among the s bands, which pull its lower mark down to −4.2 eV, so that isn't given as a value.", "Within 1.5 eV of the Fermi level the density of states, per eV and atom and averaged over about 0.1 eV, is highest (1.51) at the upper end of that range. Within 1.5 eV of the Fermi level it is lowest (0.56) at the lower end of that range.", "The remaining notes are on the crystal's structure and ground state.", "DFT often gives a metal weak moments that the real one lacks, so this one's may not be real."]}, "run_times": {"this_property": ["Our DFT code, r²SCAN single point with density of states, 2 runs (18 atoms, 630-point k-mesh for the density of states, spin-polarised): 7.8 min (100 k-points) and 11 min (280 k-points) on 16 vCPUs (AMD EPYC)."]}}